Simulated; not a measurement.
{"formula": "BaHf(AsO4)2", "space_group": "C2/m", "property": "spin–orbit splittings at the band edges", "method": {"name": "r²SCAN with spin–orbit coupling", "program": "dft", "known_error": "In our tests on 11 semiconductors with no atom heavier than tellurium, r²SCAN's split-off energies were typically 5% under the measured ones (in Carrier and Wei, arXiv:cond-mat/0403409), while its gaps are usually too narrow, and its spin splittings have had only one test against measurement (Sakano et al., arXiv:1205.3005)."}, "notes": ["The bands, and so the gap, were made self-consistent with spin–orbit coupling, with no atom moved.", "The crystal has an inversion, which with time reversal keeps every level twofold, so no band's spins are split.", "Coordinates of k are in the reciprocal axes of the conventional cell.", "The remaining notes are on the crystal's structure and ground state.", "The gap in r²SCAN is typically 20 to 30% too narrow, by our tests."], "values": {"r²SCAN_gap_without_the_coupling_eV": 4.9, "r²SCAN_gap_with_the_coupling_eV": 4.9, "valence_top_at": "zone-boundary point k = (1, 0, 0)", "conduction_bottom_at": "Γ", "valence_spin_splitting_meV": 0, "valence_spin_splitting_coefficient_α_eV_Å": 0, "conduction_spin_splitting_meV": 0, "conduction_spin_splitting_coefficient_α_eV_Å": 0}, "structure": {"cell": {"a": 8.612, "b": 5.567, "c": 7.973, "beta": 93.6}, "sites": [["Ba", "2a", 0, 0, 0], ["Hf", "2c", 0, 0, 0.5], ["As", "4i", 0.3687, 0, 0.7163], ["O", "4i", 0.2326, 0, 0.5565], ["O", "4i", 0.3074, 0, 0.9092], ["O", "8j", 0.0195, 0.252, 0.3084]], "relaxed_in": "r²SCAN", "starting_structure": "a calculated one, made by putting other elements into a structure from the Materials Project or the Crystallography Open Database and relaxing it with the learned potential PET-OMat"}, "ground_state": {"method": "r²SCAN", "program": "dft", "energy_above_hull_meV_per_atom": 0, "magnetic_order": "none"}, "notes_on_the_results": {"notes": ["Without the coupling, neither edge is a threefold level that lies clear of the other bands, so no split-off energy is given."]}, "run_times": {"this_property": ["r²SCAN+SOC single point with band energies (12 atoms, 48 k-points, with a search for the band edges): 4.3 min on 16 vCPUs (AMD EPYC)."]}}